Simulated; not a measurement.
{"formula": "LaAgGa", "space_group": "Pmma", "property": "relaxed structure and formation energy", "method": {"name": "r²SCAN", "program": "dft", "known_error": "On alloys and other crystals with few anions or none in our tests, it missed measured formation enthalpies by 0.05 eV per atom and volumes by 1.5% on average. Its competing phases and elements may have used any of our builds. Put on one zero, their energies agreed within 0.13 meV per atom in nine of ten, but about one magnetic run in fifty ended in another state."}, "notes": ["A learned potential took the relaxation's first steps, and DFT finished it. No distortion of lower symmetry was looked for, except any that an order of spins or orbitals brings, so the crystal may be unstable against one.", "The hull is built from a list of measured and predicted phases of these elements, in the same method. Most of those were relaxed by a learned potential and then loosely by DFT, which in a few left the potential's cell as it was.", "In our tests the cohesive energies of 22 transition metals missed by 0.4 eV per atom on average, and a compound carries its elements' errors in proportion.", "The states at the Fermi level are averaged over about 0.1 eV.", "The formation energy is relative to double hcp La, fcc Ag and α-Ga."], "structure": {"cell": {"a": 4.339, "b": 4.156, "c": 8.235}, "sites": [["La", "2e", 0.25, 0, 0.2337], ["Ag", "2f", 0.25, 0.5, 0.5997], ["Ga", "2f", 0.25, 0.5, 0.9218]], "relaxed_in": "r²SCAN", "before_relaxation": {"source": "a calculated one from the Alexandria database", "space_group": "Pmma", "cell": {"a": 4.553, "b": 3.831, "c": 8.386}, "sites": [["La", "2e", 0.25, 0, 0.2395], ["Ag", "2f", 0.25, 0.5, 0.5949], ["Ga", "2f", 0.25, 0.5, 0.9206]]}}, "values": {"formation_energy_eV_per_atom": -0.515, "energy_above_hull_meV_per_atom": 50, "cohesive_energy_eV_per_atom": 3.73, "band_gap_eV": 0.0, "states_at_fermi_level_per_eV_per_atom": 0.64, "unenhanced_sommerfeld_coefficient_mJ_per_K2_per_mol_of_atoms": 1.51, "density_g_per_cm3": 7.08, "volume_Å3_per_atom": 24.75, "magnetic_order": "none", "dimensions_of_bonding": 3, "is_polar": false, "nearest_neighbours_Å": {"Ga–Ga": 2.52, "Ag–Ga": 2.65, "La–Ga": 3.27}, "neighbours": {"La": "6 Ga (4 at 3.27 and 2 at 3.30 Å) and 6 Ag (4 at 3.30 and 2 at 3.66 Å)", "Ag": "1 Ga at 2.65 Å, 2 Ag at 2.72 Å and 6 La (4 at 3.30 and 2 at 3.66 Å)", "Ga": "2 Ga at 2.52 Å, 1 Ag at 2.65 Å and 6 La (4 at 3.27 and 2 at 3.30 Å)"}, "lowest_mixture_of_other_formulas": [{"formula": "LaAg2", "space_group": "Imma", "share_of_atoms": 0.5, "formation_energy_eV_per_atom": -0.3, "structure_is_from": "the Materials Project"}, {"formula": "LaGa2", "space_group": "P6/mmm", "share_of_atoms": 0.5, "formation_energy_eV_per_atom": -0.819, "structure_is_from": "the Materials Project"}], "energy_above_that_mixture_meV_per_atom": 45}, "notes_on_the_results": {"notes": ["The crystal lies 50 meV per atom above another structure of this formula, one built by analogy with a form of CeAgGa, in space group Imm2. That structure has a formation energy of −0.565 eV per atom and 23.6 Å³ per atom, and is listed with 6 atoms in its primitive cell. On its own mesh of k-points, that structure's gap is zero in r²SCAN.", "No lower state came from starting with parallel or opposed spins."]}, "run_times": {"relaxation_and_ground_state": ["The learned potential PET-MAD, first guess at the structure, which DFT may not use (6 atoms): 15 s on 4 vCPUs (AMD EPYC).", "r²SCAN single point, 9 runs: from 11 s (6 atoms, 216 k-points, light settings) to 42 s (6 atoms, 216 k-points, spin-polarised, light settings) on 4 vCPUs (Intel Xeon), summing to 4.1 min.", "r²SCAN single point, 2 runs (12 atoms, 108 k-points, spin-polarised, light settings): 15 to 26 s each on 16 vCPUs (Intel Xeon).", "r²SCAN relaxation (6 atoms, 252 k-points, 6 steps): 25 s on 4 vCPUs (Intel Xeon).", "r²SCAN relaxation (6 atoms, 576 k-points, 11 steps): 49 s on 16 vCPUs (Intel Xeon).", "r²SCAN single point with band energies (6 atoms, 294 k-points, bands at 282 k-points): 12 s on 16 vCPUs (Intel Xeon).", "Together these used 46 vCPU-minutes."]}}